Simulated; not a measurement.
{"formula": "La3Rh2Ga9", "space_group": "Immm", "property": "relaxed structure and formation energy", "method": {"name": "r²SCAN", "program": "dft", "known_error": "On alloys and other crystals with few anions or none in our tests, it missed measured formation enthalpies by 0.05 eV per atom and volumes by 1.5% on average. Its competing phases and elements may have used any of our builds. Put on one zero, their energies agreed within 0.13 meV per atom in nine of ten, but about one magnetic run in fifty ended in another state."}, "notes": ["The hull is built from a list of measured and predicted phases of these elements, in the same method. Most of those were relaxed by a learned potential and then loosely by DFT, which in a few left the potential's cell as it was.", "In our tests the cohesive energies of 22 transition metals missed by 0.4 eV per atom on average, and a compound carries its elements' errors in proportion.", "The states at the Fermi level are averaged over about 0.1 eV.", "A label such as La1 counts that element's sites, in the structure's order.", "The formation energy is relative to double hcp La, fcc Rh and α-Ga.", "Our list of phases has no other structure of this formula, so none was compared."], "values": {"formation_energy_eV_per_atom": -0.722, "energy_above_hull_meV_per_atom": 63, "cohesive_energy_eV_per_atom": 4.17, "band_gap_eV": 0.0, "states_at_fermi_level_per_eV_per_atom": 0.35, "unenhanced_sommerfeld_coefficient_mJ_per_K2_per_mol_of_atoms": 0.81, "density_g_per_cm3": 7.71, "volume_Å3_per_atom": 19.24, "magnetic_order": "none", "dimensions_of_bonding": 3, "is_polar": false, "nearest_neighbours_Å": {"Ga–Ga": 2.58, "Rh–Ga": 2.61, "La–Rh": 3.11, "La–Ga": 3.16}, "neighbours": {"La1": "12 Ga (4 at 3.17 and 8 at 3.25 Å), 4 Rh at 3.74 Å and 2 La at 3.88 Å", "La2": "2 Rh at 3.11 Å, 14 Ga at 3.16 to 3.50 Å and 1 La at 3.88 Å", "Rh": "8 Ga (2 at 2.61, 4 at 2.78 and 2 at 2.80 Å) and 2 La at 3.11 Å", "Ga1": "4 Ga at 2.70 Å, 4 Rh at 2.80 Å and 4 La at 3.36 Å", "Ga2": "4 Ga (2 at 2.58, 1 at 2.70 and 1 at 2.86 Å), 2 Rh at 2.78 Å and 4 La (2 at 3.16, 1 at 3.17 and 1 at 3.47 Å) [1 more Ga at 3.37 Å]", "Ga3": "4 Ga (2 at 2.58, 1 at 2.70 and 1 at 2.86 Å), 1 Rh at 2.61 Å and 5 La (2 at 3.18, 2 at 3.25 and 1 at 3.50 Å)"}, "shortest_distances_of_other_pairs_Å": {"Rh–Rh": 3.52}, "lowest_mixture_of_other_formulas": [{"formula": "La2Rh3Ga9", "space_group": "Cmcm", "share_of_atoms": 0.5, "formation_energy_eV_per_atom": -0.75, "structure_is_by_analogy": true}, {"formula": "LaGa2", "space_group": "P6/mmm", "share_of_atoms": 0.321, "formation_energy_eV_per_atom": -0.819, "structure_is_from": "the Materials Project"}, {"formula": "LaRhGa3", "space_group": "Cmcm", "share_of_atoms": 0.179, "formation_energy_eV_per_atom": -0.82, "structure_is_from": "OQMD"}], "energy_above_that_mixture_meV_per_atom": 63}, "structure": {"cell": {"a": 4.358, "b": 9.598, "c": 12.875}, "sites": [["La", "2a", 0, 0, 0], ["La", "4i", 0, 0, 0.3013], ["Rh", "4h", 0, 0.1835, 0.5], ["Ga", "2d", 0.5, 0, 0.5], ["Ga", "8l", 0, 0.2802, 0.1309], ["Ga", "8l", 0, 0.3594, 0.3452]], "relaxed_in": "r²SCAN", "before_relaxation": {"source": "a calculated one from the Alexandria database", "space_group": "Immm", "cell": {"a": 4.39, "b": 9.673, "c": 12.914}, "sites": [["La", "2a", 0, 0, 0], ["La", "4i", 0, 0, 0.3027], ["Rh", "4h", 0, 0.1858, 0.5], ["Ga", "2d", 0.5, 0, 0.5], ["Ga", "8l", 0, 0.28, 0.1315], ["Ga", "8l", 0, 0.3605, 0.3438]]}}, "notes_on_the_results": {"notes": ["DFT reaches this structure both by itself and after a learned potential has taken the relaxation's first steps. No distortion of lower symmetry was looked for, except any that an order of spins or orbitals brings, so the crystal may be unstable against one.", "No lower state came from starting with parallel or opposed spins."]}, "run_times": {"relaxation_and_ground_state": ["The learned potential PET-MAD, first guess at the structure, which DFT may not use (14 atoms): 13 s on 4 vCPUs (AMD EPYC).", "r²SCAN single point, 5 runs (14 atoms): from 13 s (144 k-points, light settings) to 28 s (40 k-points, spin-polarised) on 4 vCPUs, summing to 1.7 min.", "r²SCAN single point, 9 runs: from 9 s to 32 s (both of those: 14 atoms, 135 k-points, spin-polarised, light settings) on 16 vCPUs, summing to 2.5 min.", "r²SCAN relaxation, 2 runs (14 atoms): 8 s (72 k-points, 4 steps) and 18 s (135 k-points, 8 steps) on 16 vCPUs (AMD EPYC).", "r²SCAN single point with band energies (14 atoms, 160 k-points, bands at 135 k-points): 17 s on 16 vCPUs (AMD EPYC).", "Together these used 58 vCPU-minutes."]}}